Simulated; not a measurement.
{"formula": "CuSe2O5", "space_group": "Pbcn", "property": "Bader charges", "method": {"name": "r²SCAN+U (U = 3 eV on Cu), with Bader's analysis of the density", "program": "our DFT code", "known_error": "In our tests on over 100 crystals, our DFT code's and VASP's mean charges of an element differed by 0.01 e in the median, and by about 0.3 e at most, in perchlorates, where our DFT code's match a calculation with all the electrons."}, "notes": ["Sites are numbered by element in the order of the structure's list, and are given only where an element's atoms differ by 0.05 e or more.", "A Bader charge is not an oxidation state: in a salt it's usually smaller, and in an alloy it also counts how the atoms share the space.", "Our own script averages the atoms' charges, and gives any maximum of the density on a bond between two like atoms of a non-metal or metalloid to those atoms.", "The remaining notes are on the crystal's structure and ground state.", "In our tests on ten oxides and oxychlorides of divalent Cu, the gap in r²SCAN with a U missed measured ones by 0.4 eV on average, and was from 1.0 too narrow to 0.4 too wide.", "r²SCAN+U can choose the wrong magnetic order, or give one to a crystal that really has none."], "caution": "The crystal's structure or ground state is in some doubt; see the notes after the results.", "structure": {"cell": {"a": 6.706, "b": 10.725, "c": 5.864}, "sites": [["Cu", "4c", 0, 0.0647, 0.25], ["Se", "8d", 0.1281, 0.3459, 0.0172], ["O", "4c", 0, 0.4285, 0.25], ["O", "8d", 0.1594, 0.0657, 0.5289], ["O", "8d", 0.1977, 0.2142, 0.1437]], "relaxed_in": "r²SCAN+U (U = 3 eV on Cu)", "starting_structure": "a calculated one from the Alexandria database"}, "values": {"mean_charges_e": {"Cu": 1.35, "Se": 2.1, "O": -1.11}, "charges_of_unlike_sites_e": {"O1": -1.06, "O2": -1.12, "O3": -1.12}, "mean_basin_volumes_Å3": {"Cu": 9.4, "Se": 13.4, "O": 13.8}}, "ground_state": {"method": "r²SCAN+U", "program": "our DFT code", "energy_above_hull_meV_per_atom": 21, "magnetic_order": "antiferromagnetic"}, "notes_on_the_results": {"notes": ["The remaining notes are on the crystal's structure and ground state.", "The crystal lies 21 meV per atom above another structure of this formula, a measured one (COD 2211417) in space group C2/c."]}, "run_times": {"this_property": ["Our DFT code, r²SCAN+U single point with Bader charges (64 atoms, 60 k-points, spin-polarised): 9.7 min on 16 vCPUs (Intel Xeon)."]}}